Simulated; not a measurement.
{"formula": "BaTiO3", "space_group": "C2/c", "property": "band gap", "method": {"name": "HSE06, without phonons or spin–orbit coupling, but for the values that name the coupling", "program": "dft"}, "notes": ["HSE06's band edges were sought on its k-mesh, at points where the ground state's bands lie at or near their edges, and where its own levels pointed to a narrower gap. So a place that symmetry doesn't fix is usually taken from those bands, and is only rough.", "Coordinates of k are in the reciprocal axes of the conventional cell.", "The remaining notes are on the crystal's structure and ground state.", "The crystal lies 136 meV per atom above another structure of this formula, a measured one (COD 9016624) in space group R3m."], "structure": {"cell": {"a": 10.961, "b": 11.136, "c": 5.172, "beta": 91}, "sites": [["Ba", "8f", 0.2194, 0.115, 0.3095], ["Ti", "4e", 0, 0.4298, 0.25], ["Ti", "4e", 0, 0.7903, 0.25], ["O", "8f", 0.0644, 0.2905, 0.4689], ["O", "8f", 0.1084, 0.4695, 0.9721], ["O", "8f", 0.1294, 0.117, 0.8328]], "relaxed_in": "r²SCAN", "starting_structure": "a calculated one from the Alexandria database"}, "values": {"band_gap_eV": 4.86, "gap_type": "indirect", "valence_top_at": "zone-boundary point k = (0, 1, 0)", "conduction_bottom_at": "near k = (0.33, 0.08, −0.3)", "least_direct_gap_eV": 4.98, "least_direct_gap_at": "near k = (0, 0.69, 0)", "band_gap_with_spin_orbit_eV": 4.86}, "measured": ["Measured on BaTiO3 (P4mm): band gap 3.2 eV.", "Measured on BaTiO3 (perovskite, P4mm): band gap 3.3 eV (approximate).", "Measured on BaTiO3 (perovskite, P4mm): band gap 3.22 eV.", "Measured on BaTiO3 (P4mm): smallest direct gap 3.05 eV (298 K, optical absorption).", "Measured on BaTiO3 (tetragonal, P4mm): smallest direct gap 3.05 eV (single crystal, 298 K, from k^2 extrapolation, optical absorption edge)."], "ground_state": {"method": "r²SCAN", "program": "dft", "energy_above_hull_meV_per_atom": 136, "band_gap_eV": 3.65, "magnetic_order": "none"}, "notes_on_the_results": {"notes": ["Spin–orbit coupling doesn't change the gap in r²SCAN on this structure, and so is taken not to change HSE06's."], "on_the_method": {"known_error": "In our tests on 35 oxides of early transition metals to which it gave over 4 eV, HSE06's gap was always wider than the measured one, mostly an edge of absorption, by 1.0 eV on average."}}, "run_times": {"this_property": ["HSE06 single point with band energies (20 atoms, 16 k-points, bands at 2 k-points): 18 s on 16 vCPUs (AMD EPYC).", "r²SCAN+SOC single point with band energies (20 atoms, 30 k-points, with a search for the band edges over many further k-points): 28 s on 16 vCPUs (AMD EPYC).", "Together these used 12 vCPU-minutes.", "Of these, the runs added for a study of the band edges with spin–orbit coupling (methods run: r²SCAN+SOC) used 7.5 vCPU-minutes.", "A calculation may also rest on runs that weren't added for it."]}}